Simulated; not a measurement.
{"formula": "Sr3Ti2O7", "space_group": "I4/mmm", "property": "relaxed structure and ground state", "method": {"name": "r²SCAN0", "program": "dft", "in_general": "The crystal is relaxed with density functional theory in a plane-wave PAW code, using r²SCAN0, a hybrid of r²SCAN with a quarter of exact exchange, with spin. DFT starts from a learned potential's guess (PET-MAD or PET-OMat) where that lies near the starting structure, and from the starting structure too where the guess goes far. A few collinear magnetic orders are tried wherever a moment survives, and the relaxation keeps the starting symmetry unless such an order lowers it. All this is at 0 K, for perfectly ordered crystals, without zero-point energy, spin–orbit coupling, a Hubbard U or long-range dispersion forces. Here r²SCAN relaxes each crystal first and searches its magnetic orders. r²SCAN0 then relaxes it again on a coarser k-mesh, and its energy is corrected to the usual mesh by the change that r²SCAN shows between the two. In HSE06, where we tested it, that leaves an error of about 2 meV per atom in an insulator, and up to 20 in a metal. Where both functionals give a crystal no moments and a gap of over 0.15 eV, and r²SCAN shows that the coarser mesh displaces its structure, that is corrected in the same way."}, "structure": {"cell": {"a": 3.878, "c": 20.227}, "sites": [["Sr", "2a", 0, 0, 0], ["Sr", "4e", 0, 0, 0.1844], ["Ti", "4e", 0, 0, 0.4026], ["O", "2b", 0, 0, 0.5], ["O", "4e", 0, 0, 0.307], ["O", "8g", 0, 0.5, 0.0961]], "relaxed_in": "r²SCAN0", "starting_structure": "a measured one from the Crystallography Open Database", "before_relaxation": {"space_group": "I4/mmm", "cell": {"a": 3.899, "c": 20.4}, "sites": [["Sr", "2a", 0, 0, 0], ["Sr", "4e", 0, 0, 0.185], ["Ti", "4e", 0, 0, 0.405], ["O", "2b", 0, 0, 0.5], ["O", "4e", 0, 0, 0.31], ["O", "8g", 0, 0.5, 0.095]]}}, "values": {"volume_Å3_per_atom": 12.67, "density_g_per_cm3": 5.14, "band_gap_eV": 4.57, "least_direct_gap_eV": 4.85, "magnetic_order": "none"}, "measured": ["Measured at an unlisted temperature: a = 3.899 Å and c = 20.400 Å (Roczniki Chemii 33, 239, 1959; COD 1530317). The relaxed volume is 1.9% smaller. In the measured cell, the relaxed fractional coordinates put every atom within 0.07 Å of its measured place."], "notes_on_the_results": {"notes": ["Relaxed Sr₃Ti₂O₇: space group I4/mmm, 12 atoms in the primitive cell, 12.67 Å³ per atom, 5.14 g/cm³", "Neighbours: Sr1 has 12 O at 2.74 Å [SrO₁₂ cuboctahedron]. Sr2 has 9 O (1 at 2.48, 4 at 2.64 and 4 at 2.75 Å). Ti has 6 O (1 at 1.93, 4 at 1.94 and 1 at 1.97 Å) [TiO₆ octahedron]. O1 has 2 Ti at 1.97 Å (180° apart) and 4 Sr at 2.74 Å. O2 has 1 Ti at 1.93 Å and 5 Sr (1 at 2.48 and 4 at 2.75 Å). O3 has 2 Ti at 1.94 Å (178° apart) and 4 Sr (2 at 2.64 and 2 at 2.74 Å). The shortest Sr–Ti distance is 3.26 Å, Sr–Sr 3.73 Å and Ti–Ti 3.88 Å.", "Formation energy: −3.440 eV per atom, from fcc Sr (space group Fm-3m, ferromagnetic in the lowest state that our search found in r²SCAN0, unlike the real metal), ω-Ti (space group P6/mmm; r²SCAN0 puts this form 25 meV per atom lower than hcp Ti) and O₂ molecules.", "Magnetism: no moments.", "r²SCAN had relaxed the crystal to 12.91 Å³ per atom.", "Band gap (r²SCAN0): 4.57 eV, indirect, from the zone-boundary point k = (0.5, 0.5, 0) to Γ. The least direct gap is 4.85 eV, at Γ. On this structure r²SCAN's gap is 2.41 eV, and its least direct gap is 2.68 eV. Here k is in the reciprocal axes of the conventional cell."]}, "run_times": {"this_calculation": ["r²SCAN single point, 4 runs (12 atoms): from 5 s (49 k-points) to 8 s (256 k-points) on 4 vCPUs, summing to 26 s.", "r²SCAN relaxation (12 atoms, 64 k-points, 5 steps): 7 s on 4 vCPUs (AMD EPYC).", "r²SCAN0 relaxation (12 atoms, 49 k-points, 6 steps): 28 s on 16 vCPUs (Intel Xeon).", "r²SCAN single point with band energies, 2 runs (12 atoms, 72 k-points): 6 s (bands at 20 k-points) and 9 s (bands at 56 k-points) on 4 vCPUs.", "r²SCAN0 single point with band energies (12 atoms, 72 k-points, bands at 2 k-points): 30 s on 16 vCPUs (Intel Xeon).", "Together these used 19 vCPU-minutes."]}}